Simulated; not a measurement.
{"formula": "PaOS", "space_group": "P4/nmm", "property": "refractive index and optical absorption", "method": {"name": "r²SCAN by independent particles, moved to HSE06's gap, without excitons, local fields, phonons or spin–orbit coupling", "program": "dft", "known_error": "In our test on PbTe, whose gap spin–orbit coupling nearly closes, this method falsely made it a solar cell of 28% efficiency."}, "notes": ["Spin–orbit coupling, which is left out, splits a partly filled f shell, and may change the gap and this spectrum markedly.", "The onsets share the error of HSE06's gap. We have no test on such magnets, and in our tests on four magnetic dioxides of actinides HSE06 missed the measured gap by 0.3 eV on average.", "The remaining notes are on the crystal's structure and ground state.", "Few compounds of Pa have been made, so a missing competing phase is likelier than usual.", "A partly filled 5f shell has several states in r²SCAN, and a calculation can end in one that is up to 0.1 eV per atom above the lowest, with another gap and another ranking of the magnetic orders.", "r²SCAN puts the filled 5f levels of protactinium too high and the empty ones too low, so the real gap may be much wider than r²SCAN's.", "The ground state's two gaps alone don't show whether spin–orbit coupling has inverted the bands.", "With spin–orbit coupling a gap in r²SCAN is usually too narrow, unless the bands are inverted, so it needn't be nearer the real one than the gap without.", "r²SCAN can choose the wrong magnetic order, or give one to a crystal that really has none."], "caution": "Some of these results are doubtful; see the notes after them.", "values": {"refractive_index_at_long_wavelengths": 4.07, "electronic_permittivity": 16.6, "refractive_index_at_589_nm": 2.05, "refractive_index_at_589_nm_by_polarisation": {"across c": 1.91, "along c": 2.4}, "birefringence_at_long_wavelengths": 1.832, "birefringence_at_589_nm": 0.584, "abbe_number": null, "onset_of_direct_absorption_at_1_per_μm_eV": 1.01, "onset_above_band_gap_eV": 0.05, "onset_of_direct_absorption_at_10_per_μm_eV": 1.01, "direct_absorption_at_589_nm_per_μm": 19, "efficiency_of_an_ideal_solar_cell_0.5_μm_thick_by_direct_absorption_percent": 29.5}, "structure": {"origin_choice": 2, "cell": {"a": 3.815, "c": 6.809}, "sites": [["Pa", "2c", 0.25, 0.25, 0.2047], ["O", "2a", 0.75, 0.25, 0], ["S", "2c", 0.25, 0.25, 0.6384]], "relaxed_in": "r²SCAN", "starting_structure": "a calculated one from the Alexandria database"}, "ground_state": {"method": "r²SCAN", "program": "dft", "energy_above_hull_meV_per_atom": 0, "magnetic_order": "antiferromagnetic"}, "notes_on_the_results": {"notes": ["Spin–orbit coupling takes much of r²SCAN's gap, so this spectrum, which lacks it, may be far from the real one.", "Every transition is moved up by 0.68 eV, which makes the least direct gap 1.01 eV, as in HSE06. The band gap in HSE06 is 0.96 eV, and without phonons nothing is absorbed between the two.", "The transition across r²SCAN's least direct gap is weak: its Kane energy 2|p|²/m is 0.09 eV, as a mean over polarisations (0.13 across c and 0.00 along c). No transition at that point up to 3.0 eV higher has a mean Kane energy of 1 eV. But absorption is strong just above that gap, so the transition across the least direct gap doesn't describe the edge.", "The polarisations' onsets lie close together: their spread, from where one reaches 1 per μm to where all do, is 0.01 eV.", "Up to 8 eV, the mean ε₂, smoothed by 0.1 eV, has peaks of 33 at 1.3 eV and 7.1 at 4.8 eV.", "Light of 589 nm lies above the direct gap, so the index there is the real part of a complex one, which we haven't tested and which can change fast with the wavelength. The mean index rises by 0.3228 from 656 to 486 nm, for an Abbe number of 3.3, which doesn't count, since the crystal absorbs at or near those wavelengths.", "Sunlight (AM1.5G) offers 50.3 mA/cm² above the band gap of 0.96 eV, of which a film 500 nm thick on a mirror, with no reflection at its front, absorbs 47.5. With only the radiative loss of a perfect absorber with that gap, a film's efficiency would be 29.5%. That is as uncertain as the absorption near the edge.", "The shift exceeds the gap that it corrects, so the strength of the absorption near the edge is uncertain. Where that absorption is strong, the index is uncertain too, even at long wavelengths. In a magnet one shift for all transitions is crude, and those within an ion's own shell, which colour many such crystals, are missing. Its magnetic order, with its orbitals, has less symmetry than the given structure, and so adds to any difference between polarisations. Domains, or warmth, would average that part out. With Pa, spin–orbit coupling could lower the edge by anything from almost nothing to about 1.2 eV, and no value from this spectrum is corrected for that. If p, d or f levels of Pa form a band edge, spin–orbit coupling mixes them, which can brighten a weak or forbidden transition, though not one that parity forbids. r²SCAN misplaces the f levels of Pa, so the transitions from or to them are unreliable.", "The order of its spins splits polarisations that the given structure makes alike, so the spread of the onsets is unsure, and the birefringence may owe something to that order.", "The remaining notes are on the crystal's structure and ground state.", "The ground state's moments on protactinium are the spins alone, without the orbital moments that spin–orbit coupling brings. The real moments on protactinium, and their order, may be quite different, or they may vanish.", "In its magnetic order, a distortion strains the crystal by up to 0.7% and shifts atoms by up to 0.05 Å, which is averaged out in the structure that is given."]}, "run_times": {"this_property": ["HSE06 single point with band energies, 2 runs (12 atoms, 36 k-points, bands at 11 k-points, spin-polarised): 6.9 to 11 min each on 16 vCPUs (AMD EPYC).", "PBEsol+U single point, 3 runs (12 atoms, 18 k-points, spin-polarised): 18 to 71 s each on 4 vCPUs (Intel Xeon), summing to 1.8 min.", "PBEsol+U search for the lowest filling of the orbitals (12 atoms, 18 k-points, spin-polarised, light settings): 2.5 min on 4 vCPUs (Intel Xeon).", "r²SCAN single point with independent-particle optics, 2 runs (12 atoms, 192 k-points, spin-polarised): 25 s (1 k-point for the optics, 63 empty bands) and 5.1 min (89 empty bands, k·p interpolation between the k-points) on 16 vCPUs (AMD EPYC).", "Together these used 6.6 vCPU-hours."]}}